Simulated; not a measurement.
{"formula": "Cs3Sc(AsO4)2", "space_group": "P-3m1", "property": "electric field gradients and quadrupole couplings", "method": {"name": "r²SCAN", "program": "dft", "known_error": "In our tests on 74 crystals, 83 quadrupole couplings of various elements lay typically 10% from the measured ones, and within 25% four times in five, though small ones can be far off."}, "notes": ["The gradients are for atoms at rest. Vzz is the tensor's principal value of largest size. A coupling is the size of eQVzz/h, for the isotope's tabulated quadrupole moment Q (Stone, IAEA, INDC(NDS)-0833, 2021). A site's number counts its element's sites in the structure's order.", "The remaining notes are on the crystal's structure and ground state.", "The gap in r²SCAN is typically 20 to 30% too narrow, by our tests."], "values": {"sites": {"Cs1": {"Vzz_1e21_V_per_m2": -0.191, "asymmetry": 0.0, "isotope": "133Cs", "quadrupole_coupling_size_MHz": 0.016, "highest_NQR_line_MHz": 0.003}, "Cs2": {"Vzz_1e21_V_per_m2": -0.86, "asymmetry": 0.0, "isotope": "133Cs", "quadrupole_coupling_size_MHz": 0.071, "highest_NQR_line_MHz": 0.015}, "Sc": {"Vzz_1e21_V_per_m2": 1.91, "asymmetry": 0.0, "isotope": "45Sc", "quadrupole_coupling_size_MHz": 10.2, "highest_NQR_line_MHz": 2.18}, "As": {"Vzz_1e21_V_per_m2": -4.7, "asymmetry": 0.0, "Vzz_axis": "along c (towards a neighbouring O)", "isotope": "75As", "quadrupole_coupling_size_MHz": 35.3, "highest_NQR_line_MHz": 17.7}, "O1": {"Vzz_1e21_V_per_m2": 12.6, "asymmetry": 0.0, "isotope": "17O", "quadrupole_coupling_size_MHz": 7.8, "highest_NQR_line_MHz": 2.34}, "O2": {"Vzz_1e21_V_per_m2": 12.9, "asymmetry": 0.02, "isotope": "17O", "quadrupole_coupling_size_MHz": 8.0, "highest_NQR_line_MHz": 2.4}}}, "structure": {"cell": {"a": 5.802, "c": 8.602}, "sites": [["Cs", "1a", 0, 0, 0], ["Cs", "2d", "1/3", "2/3", 0.2344], ["Sc", "1b", 0, 0, 0.5], ["As", "2d", "1/3", "2/3", 0.7013], ["O", "2d", "1/3", "2/3", 0.8956], ["O", "6i", 0.1729, 0.8271, 0.6394]], "relaxed_in": "r²SCAN", "starting_structure": "a guess, made by putting other elements into another crystal's structure, and relaxing or resizing it with learned potentials"}, "ground_state": {"method": "r²SCAN", "program": "dft", "energy_above_hull_meV_per_atom": 0, "magnetic_order": "none"}, "notes_on_the_results": {"notes": ["By Löwdin's projections, As's p orbital along the axis of Vzz holds 0.68 electrons, and the two across it 0.68 each on average. These counts move charge from anions to cations, so they compare only between sites with like neighbours, and to about 0.03 electron. In our tests an imbalance of under 0.2 electron followed the gradient poorly."]}, "run_times": {"this_property": ["r²SCAN single point with electric field gradients (14 atoms, 240 k-points): 17 s on 4 vCPUs (Intel Xeon).", "r²SCAN single point (14 atoms, 240 k-points): 27 s on 4 vCPUs (Intel Xeon).", "Together these used 2.9 vCPU-minutes."]}}